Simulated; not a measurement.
{"material": "amorphous SiO₂/largely crystalline HfO₂ with an oxide layer of 50% Ca and 50% Sr", "family": "dipole layers between amorphous silica and largely crystalline hafnia", "design": {"dopant": "Sr", "codopant": "Ca", "share": 50}, "added_cations_1e14_per_cm2": {"Ca": 3.63, "Sr": 3.63}, "method": "Learned potentials made this structure. NEP89 quenched the two films, and PET-MAD relaxed them, and then, with every mass set to 25 u, melted the middle of the stack at 5000 K, held it at 3200 K for 4.5 ps, cooled it to 1400 K in 9 ps and then to 100 K, and relaxed it. r²SCAN at 500 eV (PAW, Γ point, dipole correction) then relaxed it for up to 12 steps, towards 0.12 eV/Å. Atoms tagged 0 stayed where the potentials put them, and those tagged 2 moved as one body. The undoped stacks' and crystalline oxides' values were calculated beforehand in the DFT code, with the same PAW files. A threshold shift is the vacuum step of a blank, which is the same stack with a layer of HfO₂, less this stack's.", "check_against_measurements": "This method missed its check: for six elements, differences between mean shifts were 0.32 V off, where 0.25 was allowed and predicting no change gives 0.44. That supports a large change's direction, and not its size. The other quantities are unchecked. No measured shift was compared for Ca. Measured with Sr alone, in other stacks: the most negative of five caps of unknown dose (Kirsch et al., Applied Physics Letters, 2008), whose shifts were 0.25 to 0.6 V in size (Sivasubramani et al., VLSI Symposium 2007).", "limits": "There is no silicon channel, gate metal or fixed charge, and the layer was put at the interface by hand. The potentials have no explicit long-range electrostatics. PET-MAD's energies favour large dipoles more than r²SCAN's do, so it probably exaggerates differences between layers. The slab's free faces can set its gap. The melt's height is fixed by an assumed volume for each oxide, which the added thickness mostly repeats.", "note": "This is one small glass. Its step scatters from glass to glass by 0.6 to 1.2 V, depending on the layer, so only the mean of many is a prediction. A state's shares are as the DFT code divides it among the atoms, and another division would give other shares.", "zero_of_the_shifts": "The blank only adds HfO₂ to HfO₂, which should shift nothing, yet its vacuum step lies 0.26 ± 0.05 V from that of the stack with no layer, for an unknown cause. So the zero of these shifts is unsure by about that much, and those from the blank were mostly more negative than the measured ones.", "threshold_shift_of_all_cells_V": {"mean": -1.178, "standard_error": 0.075, "cells": 127, "mean_from_the_stack_with_no_layer": -0.917}, "r2SCAN": {"vacuum_step_hafnia_less_silica_eV": -1.273, "slab_gap_eV": 3.578, "highest_filled_state_shares": {"O": 0.95, "Si": 0.05, "Hf": 0.0, "Ca": 0.0, "Sr": 0.01}, "lowest_empty_state_shares": {"O": 0.4, "Si": 0.0, "Hf": 0.6, "Ca": 0.0, "Sr": 0.0}, "threshold_shift_V": -0.726, "largest_force_left_eV_per_angstrom": 0.054, "dopants": {"Ca": {"effective_coordination_number": 4.95, "oxygen_bond_angstrom": 2.328, "share_of_its_oxygens_on_Si": 0.53, "share_of_its_oxygens_on_Hf": 0.58}, "Sr": {"effective_coordination_number": 5.64, "oxygen_bond_angstrom": 2.561, "share_of_its_oxygens_on_Si": 0.79, "share_of_its_oxygens_on_Hf": 0.38}}, "Si_O_Si_bridges": 40, "oxygens_on_one_Si": 15, "O_O_bonds": 0}, "HSE06_on_that_structure": {"vacuum_step_hafnia_less_silica_eV": -1.43, "slab_gap_eV": 4.629}, "structure_from_the_learned_potentials": {"cell_angstrom": [10.5, 10.5, 29.0], "elements": "O O O O Si O O Si O O O Si O O Si O O Si O O O O O O O O O O Si O Si O Si O O Si O Si O O O O Si O Si O O Si O O Si Si Si O O Si O O O O O Si Si O Si Si O Si Si Si O O O O O O O O O O O Hf Hf O Hf Hf O O O O O O O O O O O O O Hf O Hf O Hf O O O Hf O O O O Hf O O O O O Hf O Hf O Hf Hf Hf Hf Hf Hf Hf Hf O O O Hf Hf O O Hf O O O Hf O Hf O O O Ca Ca O Ca O O O Sr O Sr Sr Sr Ca", "tags": "1011110101001111001100110100100110001000100101010101011100000001010010011121111122212121112221212222221212111222111122121121111121221222222211121111111111111111", "positions_angstrom": [[1.261, 1.96, 9.97], [8.316, 8.392, 5.527], [4.964, 3.986, 11.79], [1.564, 0.365, 12.121], [1.511, 1.866, 11.564], [8.177, 3.29, 12.089], [6.318, 6.711, 5.349], [4.335, 2.488, 11.719], [1.421, 1.264, 5.603], [6.573, 0.525, 10.298], [6.534, 1.057, 6.028], [5.37, 5.598, 6.04], [4.538, 9.369, 10.409], [4.518, 5.203, 9.56], [7.881, 10.377, 11.002], [0.097, 2.585, 12.155], [9.181, 1.003, 5.669], [1.27, 0.757, 8.9], [7.749, 10.157, 12.555], [9.035, 1.039, 10.704], [0.269, 9.429, 5.803], [5.67, 9.144, 5.835], [10.399, 5.863, 17.539], [3.281, 7.49, 9.169], [2.613, 5.385, 7.644], [4.328, 5.53, 13.807], [7.86, 4.992, 8.205], [8.038, 2.604, 7.385], [5.061, 5.539, 12.338], [3.978, 0.631, 5.804], [2.709, 4.539, 6.259], [8.979, 6.005, 10.243], [3.636, 8.024, 10.666], [3.137, 3.019, 6.557], [5.168, 0.045, 8.101], [8.206, 8.943, 8.428], [1.109, 9.888, 9.786], [0.126, 0.5, 6.186], [1.202, 4.577, 5.667], [2.591, 0.856, 7.973], [2.726, 2.791, 11.998], [9.595, 8.329, 7.849], [6.825, 8.054, 6.11], [4.339, 6.874, 11.579], [2.78, 1.459, 6.472], [4.312, 1.606, 10.292], [8.992, 4.563, 5.865], [0.366, 7.224, 16.68], [10.44, 6.802, 5.875], [9.544, 2.907, 14.846], [10.389, 5.257, 6.348], [1.086, 9.447, 11.391], [3.793, 6.082, 8.484], [10.392, 8.764, 12.151], [9.474, 3.486, 9.766], [0.199, 3.362, 13.791], [3.939, 5.173, 5.372], [8.042, 10.459, 7.862], [7.034, 8.044, 7.739], [0.086, 0.824, 7.799], [4.993, 6.322, 7.441], [9.786, 8.22, 6.234], [7.77, 4.099, 6.855], [8.108, 9.003, 10.037], [9.235, 4.966, 9.074], [5.088, 0.271, 9.741], [6.305, 4.276, 6.197], [5.329, 0.082, 6.478], [9.182, 2.609, 11.078], [7.97, 1.132, 6.75], [10.423, 5.112, 7.982], [2.344, 8.39, 11.571], [4.054, 9.006, 18.147], [4.58, 3.592, 20.007], [5.738, 7.121, 23.597], [1.84, 7.456, 19.34], [5.723, 3.062, 15.254], [7.106, 3.386, 19.173], [6.891, 0.252, 19.085], [1.593, 10.417, 19.267], [8.501, 1.869, 21.835], [1.781, 8.866, 23.223], [4.367, 0.117, 22.124], [4.842, 7.041, 16.422], [9.615, 3.619, 22.124], [6.134, 5.158, 19.497], [5.779, 5.364, 21.641], [7.617, 8.623, 15.731], [7.037, 8.381, 18.361], [7.467, 5.911, 18.334], [8.18, 7.115, 23.65], [2.929, 0.117, 23.648], [3.252, 5.368, 21.836], [9.971, 1.811, 17.623], [0.488, 7.119, 23.595], [10.194, 3.701, 19.843], [5.738, 3.617, 23.599], [0.531, 8.865, 21.638], [2.929, 3.617, 23.651], [1.78, 5.367, 23.223], [8.18, 0.116, 23.648], [7.033, 8.866, 23.225], [10.335, 8.525, 17.578], [1.781, 1.865, 23.224], [4.92, 5.086, 17.874], [0.529, 5.368, 21.637], [9.707, 0.069, 19.985], [0.387, 8.804, 19.523], [4.834, 7.053, 19.829], [3.252, 1.868, 21.835], [8.503, 8.866, 21.834], [8.5, 5.368, 21.833], [6.822, 7.19, 16.733], [6.601, 5.957, 12.244], [2.022, 7.157, 16.589], [9.822, 7.098, 20.062], [8.18, 3.618, 23.651], [5.779, 1.859, 21.642], [3.473, 6.947, 18.028], [0.528, 1.858, 21.639], [5.113, 4.864, 15.588], [2.412, 5.166, 18.762], [7.032, 1.865, 23.226], [5.652, 9.059, 19.493], [3.164, 0.35, 18.17], [0.569, 5.586, 19.459], [3.472, 3.597, 18.131], [0.322, 1.74, 19.459], [4.366, 3.618, 22.128], [5.894, 1.853, 19.526], [2.929, 7.116, 23.649], [5.78, 8.865, 21.641], [2.287, 0.679, 16.372], [9.617, 0.118, 22.122], [7.032, 5.367, 23.226], [3.252, 8.867, 21.834], [0.489, 3.619, 23.593], [4.367, 7.119, 22.125], [5.739, 0.118, 23.597], [0.488, 0.117, 23.595], [4.623, 1.81, 17.896], [0.408, 1.408, 15.895], [7.054, 5.472, 15.682], [9.617, 7.118, 22.122], [1.431, 2.498, 14.395], [9.711, 0.076, 15.372], [4.44, 0.243, 20.031], [8.718, 5.517, 12.442], [8.428, 9.959, 17.411], [0.29, 4.891, 13.4], [9.076, 8.939, 14.04], [3.316, 3.93, 16.184], [10.373, 7.288, 15.154], [4.878, 1.606, 12.93], [7.164, 1.846, 13.772], [2.103, 2.26, 18.722], [6.538, 6.45, 9.813], [1.908, 6.69, 13.906], [8.561, 4.099, 17.162], [3.662, 2.042, 14.858]]}, "structure_after_r2SCAN": {"cell_angstrom": [10.5, 10.5, 29.0], "elements": "O O O O Si O O Si O O O Si O O Si O O Si O O O O O O O O O O Si O Si O Si O O Si O Si O O O O Si O Si O O Si O O Si Si Si O O Si O O O O O Si Si O Si Si O Si Si Si O O O O O O O O O O O Hf Hf O Hf Hf O O O O O O O O O O O O O Hf O Hf O Hf O O O Hf O O O O Hf O O O O O Hf O Hf O Hf Hf Hf Hf Hf Hf Hf Hf O O O Hf Hf O O Hf O O O Hf O Hf O O O Ca Ca O Ca O O O Sr O Sr Sr Sr Ca", "tags": "1011110101001111001100110100100110001000100101010101011100000001010010011121111122212121112221212222221212111222111122121121111121221222222211121111111111111111", "positions_angstrom": [[1.263, 1.98, 9.937], [8.316, 8.392, 5.527], [4.976, 4.0, 11.734], [1.557, 0.418, 12.088], [1.5, 1.921, 11.528], [8.146, 3.292, 12.047], [6.318, 6.711, 5.349], [4.327, 2.522, 11.673], [1.421, 1.264, 5.603], [6.588, 0.623, 10.208], [6.534, 1.057, 6.028], [5.37, 5.598, 6.04], [4.547, 9.443, 10.379], [4.508, 5.218, 9.577], [7.858, 10.434, 10.929], [0.084, 2.654, 12.078], [9.181, 1.003, 5.669], [1.27, 0.757, 8.9], [7.647, 10.21, 12.465], [9.057, 1.048, 10.674], [0.269, 9.429, 5.803], [5.67, 9.144, 5.835], [10.19, 6.081, 17.277], [3.302, 7.525, 9.115], [2.613, 5.385, 7.644], [4.214, 5.613, 13.62], [7.86, 4.992, 8.205], [8.038, 2.604, 7.385], [5.02, 5.579, 12.199], [3.978, 0.631, 5.804], [2.709, 4.539, 6.259], [8.974, 6.004, 10.242], [3.656, 8.098, 10.596], [3.137, 3.019, 6.557], [5.168, 0.045, 8.101], [8.206, 8.943, 8.428], [1.115, 9.889, 9.764], [0.126, 0.5, 6.186], [1.202, 4.577, 5.667], [2.591, 0.856, 7.973], [2.723, 2.84, 11.946], [9.595, 8.329, 7.849], [6.825, 8.054, 6.11], [4.389, 6.966, 11.472], [2.78, 1.459, 6.472], [4.302, 1.658, 10.245], [8.992, 4.563, 5.865], [0.155, 7.417, 16.404], [10.44, 6.802, 5.875], [9.514, 3.184, 14.697], [10.389, 5.257, 6.348], [1.104, 9.491, 11.366], [3.793, 6.082, 8.484], [10.422, 8.791, 12.119], [9.46, 3.477, 9.718], [0.206, 3.527, 13.642], [3.939, 5.173, 5.372], [8.042, 10.459, 7.862], [7.034, 8.044, 7.739], [0.086, 0.824, 7.799], [4.993, 6.322, 7.441], [9.786, 8.22, 6.234], [7.77, 4.099, 6.855], [8.081, 9.024, 10.029], [9.235, 4.966, 9.074], [5.092, 0.334, 9.711], [6.305, 4.276, 6.197], [5.329, 0.082, 6.478], [9.161, 2.627, 11.04], [7.97, 1.132, 6.75], [10.423, 5.112, 7.982], [2.375, 8.452, 11.526], [3.836, 9.25, 17.847], [4.326, 3.83, 19.699], [5.508, 7.379, 23.288], [1.634, 7.721, 19.04], [5.72, 3.229, 15.176], [6.862, 3.631, 18.893], [6.633, 0.512, 18.758], [1.378, 10.702, 19.077], [8.27, 2.127, 21.526], [1.55, 9.124, 22.914], [4.137, 0.376, 21.815], [4.664, 7.279, 16.144], [9.384, 3.877, 21.815], [5.913, 5.411, 19.199], [5.548, 5.622, 21.332], [7.412, 8.937, 15.49], [6.833, 8.623, 18.101], [7.248, 6.161, 18.06], [7.95, 7.373, 23.34], [2.698, 0.375, 23.339], [3.021, 5.626, 21.527], [9.667, 1.962, 17.371], [0.257, 7.377, 23.286], [9.97, 3.956, 19.539], [5.508, 3.875, 23.29], [0.3, 9.123, 21.329], [2.698, 3.875, 23.342], [1.55, 5.625, 22.914], [7.949, 0.374, 23.339], [6.802, 9.124, 22.916], [10.142, 8.754, 17.263], [1.55, 2.123, 22.915], [4.712, 5.307, 17.578], [0.298, 5.626, 21.328], [9.459, 0.299, 19.668], [0.176, 9.053, 19.221], [4.61, 7.298, 19.52], [3.021, 2.126, 21.526], [8.272, 9.124, 21.525], [8.27, 5.626, 21.524], [6.636, 7.463, 16.445], [6.567, 5.976, 12.156], [1.809, 7.383, 16.3], [9.613, 7.359, 19.754], [7.949, 3.876, 23.342], [5.548, 2.117, 21.332], [3.272, 7.194, 17.72], [0.298, 2.116, 21.33], [5.022, 5.019, 15.388], [2.199, 5.43, 18.453], [6.801, 2.123, 22.916], [5.426, 9.303, 19.187], [2.918, 0.572, 17.916], [0.367, 5.842, 19.18], [3.23, 3.841, 17.844], [0.076, 1.983, 19.169], [4.135, 3.876, 21.819], [5.646, 2.104, 19.218], [2.698, 7.375, 23.34], [5.549, 9.123, 21.332], [2.056, 0.739, 16.125], [9.387, 0.376, 21.813], [6.801, 5.625, 22.917], [3.021, 9.125, 21.525], [0.258, 3.877, 23.284], [4.136, 7.377, 21.816], [5.508, 0.376, 23.288], [0.257, 0.375, 23.286], [4.352, 2.04, 17.591], [0.223, 1.587, 15.696], [6.931, 5.753, 15.399], [9.386, 7.376, 21.813], [1.38, 2.616, 14.266], [9.46, 0.371, 15.057], [4.212, 0.493, 19.733], [8.659, 5.569, 12.477], [8.216, 10.245, 17.188], [0.335, 5.026, 13.185], [8.97, 9.065, 13.881], [3.18, 4.115, 15.892], [10.146, 7.384, 14.89], [4.854, 1.636, 12.887], [7.151, 1.838, 13.75], [1.789, 2.52, 18.279], [6.556, 6.486, 9.769], [1.812, 6.893, 13.706], [8.364, 4.32, 16.904], [3.615, 2.141, 14.77]]}, "run_times": ["melt and quench of 2 cells with the learned potential PET-MAD, 64 runs (160 atoms): 1,929 to 5,325 s each on 4 vCPUs (AMD EPYC, Intel Xeon).", "r²SCAN relaxation, 127 runs (160 atoms): 106 to 887 s each on 16 vCPUs (AMD EPYC, Intel Xeon).", "HSE06 single point, 4 runs (160 atoms): 398 to 723 s each on 16 vCPUs (AMD EPYC, Intel Xeon)."]}